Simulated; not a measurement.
{"formula": "Ge4SbTe5", "space_group": "Immm", "property": "relaxed structure and formation energy", "method": {"name": "r²SCAN+rVV10", "program": "dft", "known_error": "On compounds with a large volume per atom in our tests, it missed measured formation enthalpies by 0.06 eV per atom and volumes by 1.7% on average. Its competing phases and elements may have used any of our builds. Put on one zero, their energies agreed within 0.13 meV per atom in nine of ten, but about one magnetic run in fifty ended in another state."}, "notes": ["A learned potential took the relaxation's first steps, and DFT finished it. No distortion of lower symmetry was looked for, except any that an order of spins or orbitals brings, so the crystal may be unstable against one.", "The values with spin–orbit coupling rest on a further run, with no atom moved. All the others leave it out.", "The hull is built from a list of measured and predicted phases of these elements, in the same method. Most of those were relaxed by a learned potential and then loosely by DFT, which in a few left the potential's cell as it was.", "The states at the Fermi level are averaged over about 0.1 eV.", "A label such as Ge1 counts that element's sites, in the structure's order.", "The formation energy is relative to diamond Ge, rhombohedral Sb and trigonal Te.", "Our list of phases has no other structure of this formula, so none was compared."], "caution": "Some of these results are doubtful; see the notes after them.", "values": {"formation_energy_eV_per_atom": 0.015, "energy_above_hull_meV_per_atom": 96, "cohesive_energy_eV_per_atom": 3.14, "band_gap_eV": 0.0, "states_at_fermi_level_per_eV_per_atom": 0.41, "unenhanced_sommerfeld_coefficient_mJ_per_K2_per_mol_of_atoms": 0.96, "density_g_per_cm3": 6.46, "volume_Å3_per_atom": 26.99, "magnetic_order": "none", "formation_energy_with_spin_orbit_eV_per_atom": 0.02, "band_gap_with_spin_orbit_eV": 0.0, "states_at_fermi_level_with_spin_orbit_per_eV_per_atom": 0.38, "dimensions_of_bonding": 3, "is_polar": false, "nearest_neighbours_Å": {"Ge–Te": 2.93, "Sb–Te": 3.0}, "neighbours": {"Ge1": "6 Te (2 at 2.93, 2 at 2.99 and 2 at 3.00 Å) [GeTe₆ octahedron]", "Ge2": "6 Te (2 at 2.94, 2 at 3.00 and 2 at 3.04 Å) [GeTe₆ octahedron]", "Sb": "6 Te (2 at 3.00 and 4 at 3.10 Å) [SbTe₆ octahedron, angles 85 to 95°]", "Te1": "2 Sb at 3.00 Å and 4 Ge at 3.04 Å", "Te2": "4 Ge (2 at 2.93 and 2 at 3.00 Å) and 2 Sb at 3.10 Å", "Te3": "6 Ge (2 at 2.94, 2 at 2.99 and 2 at 3.00 Å)"}, "lowest_mixture_of_other_formulas": [{"formula": "GeSbTe3", "space_group": "R-3", "share_of_atoms": 0.5, "formation_energy_eV_per_atom": -0.108, "structure_is_by_analogy": true}, {"formula": "GeTe", "space_group": "R-3m", "share_of_atoms": 0.4, "formation_energy_eV_per_atom": -0.069, "structure_is_from": "Alexandria"}, {"formula": "Ge", "share_of_atoms": 0.1}], "energy_above_that_mixture_meV_per_atom": 96}, "structure": {"cell": {"a": 4.187, "b": 5.997, "c": 21.494}, "sites": [["Ge", "4i", 0, 0, 0.202], ["Ge", "4i", 0, 0, 0.3975], ["Sb", "2a", 0, 0, 0], ["Te", "2d", 0.5, 0, 0.5], ["Te", "4j", 0.5, 0, 0.1067], ["Te", "4j", 0.5, 0, 0.3016]], "relaxed_in": "r²SCAN+rVV10", "before_relaxation": {"source": "a calculated one from the Alexandria database", "space_group": "Immm", "cell": {"a": 4.194, "b": 6.072, "c": 21.924}, "sites": [["Ge", "4i", 0, 0, 0.203], ["Ge", "4i", 0, 0, 0.3982], ["Sb", "2a", 0, 0, 0], ["Te", "2d", 0.5, 0, 0.5], ["Te", "4j", 0.5, 0, 0.1062], ["Te", "4j", 0.5, 0, 0.3014]]}}, "notes_on_the_results": {"notes": ["In a separate calculation of its elastic constants at 0 K, a strain lowered the structure's energy, so it came out mechanically unstable. These values are for it undistorted.", "Through its 6 Te, Ge1 shares edges with 11 Ge and 1 Sb, and corners with 4 Ge (Ge–Te–Ge 177 to 179°) and 2 Sb. Through its 6 Te, Ge2 shares edges with 8 Ge and 4 Sb, and corners with 6 Ge (Ge–Te–Ge 177 to 180°). Through its 6 Te, Sb shares edges with 10 Ge and 2 Sb, and corners with 4 Ge and 2 Sb (Sb–Te–Sb 180°).", "No lower state came from starting with parallel or opposed spins. The first, coarse run had moments, which died in the relaxation."]}, "run_times": {"relaxation_and_ground_state": ["The learned potential PET-MAD, first guess at the structure, which DFT may not use (10 atoms): 14 s on 4 vCPUs (AMD EPYC).", "r²SCAN+rVV10 single point, 2 runs (10 atoms): 12 s (120 k-points, light settings) and 23 s (36 k-points, spin-polarised) on 4 vCPUs (AMD EPYC).", "r²SCAN+rVV10 single point, 7 runs: from 8 s (10 atoms, 120 k-points, spin-polarised, light settings) to 15 s (20 atoms, 60 k-points, spin-polarised, light settings) on 16 vCPUs (AMD EPYC), summing to 81 s.", "r²SCAN+rVV10 relaxation, 3 runs (10 atoms): from 25 s to 35 s (both of those: 200 k-points, spin-polarised, 7 steps) on 16 vCPUs (AMD EPYC), summing to 85 s.", "r²SCAN+rVV10 single point with band energies (10 atoms, 160 k-points, bands at 142 k-points): 15 s on 16 vCPUs (AMD EPYC).", "r²SCAN+rVV10 single point with density of states (10 atoms, 100 k-points, 800-point k-mesh for the density of states): 12 s on 16 vCPUs (AMD EPYC).", "r²SCAN+rVV10+SOC single point with density of states (10 atoms, 100 k-points, 800-point k-mesh for the density of states): 41 s on 16 vCPUs (AMD EPYC).", "Together these used 66 vCPU-minutes."]}}